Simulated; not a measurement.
{"formula": "Sc4SiPTe2", "space_group": "P2/m", "property": "optical response and colour of a metal", "method": {"name": "r²SCAN", "program": "dft", "known_error": "In our tests on 21 metals, its reflectance near 633 nm missed the measured one by 4 percentage points in the median, but by 19 to 28 in copper, TiN and AuAl₂, and in an earlier test by 38 in VN."}, "notes": ["The spectrum is that of independent particles, without local fields or spin–orbit coupling. The free electrons' damping isn't calculated, but taken as 0.1 eV. The transitions between bands are smeared by 0.1 eV, and their lifetimes, which would smooth peaks and dips, are left out.", "A reflectance is a flat surface's at normal incidence, and the colour is that of its mirror reflection in daylight. They and ε are means over polarisations. The film is free-standing and has that mean ε, and the sunlight is AM1.5G. The sphere is far smaller than the wavelength, and a value for a range is a mean over photon energy. The dip is the lowest clear local minimum from 390 to 750 nm, and its place is only rough.", "The lowest plasmon is taken as the first energy at which ε₁ rises through zero with an ε₂ under 2, or under 5 if that zero is sharp. The strongest peak of energy loss can lie far higher. Over 8 eV ε₁ often grazes zero, so the plasmon can be many eV wide, and another zero could have counted. Its energy hasn't been tested against measurement."], "values": {"unscreened_plasma_energy_of_free_electrons_eV": 3.22, "least_unscreened_plasma_energy_over_polarisations_eV": 2.44, "polarisation_of_plasmon_and_onset": "in the direction in which the crystal conducts best", "lowest_plasmon_eV": 16.72, "interband_onset_eV": null, "reflectance_percent": {"450 nm": 36, "550 nm": 37, "633 nm": 42, "650 nm": 42}, "permittivity_at_633_nm": {"ε1": 5.2, "ε2": 13}, "dip_in_reflectance": {"wavelength_nm": 480, "reflectance_percent": 35}, "interband_ε2": {"0.5 eV": 1.2, "0.75 eV": 2.6, "1 eV": 5.1, "1.25 eV": 9.5, "1.5 eV": 12, "2 eV": 12, "3 eV": 11, "5 eV": 8.3}, "colour_CIELAB": {"L*": 68, "a*": 4, "b*": 1, "C*": 4}, "sunlight_absorbed_by_an_opaque_piece_percent": 60, "daylight_through_a_10_nm_film_percent": 39, "width_of_hyperbolic_range_eV": 0.1, "absorption_of_a_small_sphere_in_water_um2_per_um3": {"400 to 700 nm": 14, "700 to 1350 nm": 5.1}, "mean_interband_ε2_from_800_to_2500_nm": 6.2}, "structure": {"cell": {"a": 6.852, "b": 3.949, "c": 7.032, "beta": 108.86}, "sites": [["Sc", "2m", 0.2639, 0, 0.79], ["Sc", "2n", 0.2387, 0.5, 0.2137], ["Si", "1a", 0, 0, 0], ["P", "1e", 0.5, 0.5, 0], ["Te", "1f", 0, 0.5, 0.5], ["Te", "1g", 0.5, 0, 0.5]], "relaxed_in": "r²SCAN", "starting_structure": "a calculated one from the Alexandria database"}, "ground_state": {"method": "r²SCAN", "program": "dft", "energy_above_hull_meV_per_atom": 31, "magnetic_order": "none"}, "notes_on_the_results": {"notes": ["The free electrons' plasma energy is 3.22 eV (3.6 along b, 3.5 along a and 2.4 perpendicular to the ab plane). The plasmon is given for light polarised in the direction in which the crystal conducts best. That polarisation's ε₁ first rises through zero at 0.80 eV, but with an ε₂ of 7.2 that is too damped to count as a plasmon. The lowest zero that is sharp, or has little loss, is the plasmon at 16.72 eV.", "Up to 8 eV, the mean ε₂ of the transitions between bands has local peaks of 15 at 1.8 eV and 11 at 4.2 eV. For light polarised in the direction in which the crystal conducts best, the ε₂ of the transitions between bands is already over 1 at 0.3 eV, the lowest energy that is looked at, so no onset is given. A clear window, in which it stays under 1 just above the plasmon, is looked for only where the plasmon lies under 5 eV.", "At 633 nm, depending on the polarisation, the reflectance runs from 38 to 44%, a contrast of 6 points.", "Between 0.5 and 5 eV, a small sphere of it in water absorbs with its most prominent peak at 0.77 eV, where its cross-section for each volume is 8.7 μm² per μm³ and ε is −4.2 + 5.9i for the polarisation that absorbs most. By 5 eV that cross-section has risen further, to 56. The sphere's plasmon needs ε₁ near −3.5 and a small ε₂.", "From 0.63 eV to 0.73 eV the crystal is hyperbolic: ε₁ is negative for one polarisation and positive for another, and in both larger in size than ε₂. The loss matters least at 0.67 eV, where ε is −11 + 6.5i along a and 5.0 + 2.7i perpendicular to the ab plane. Its lower end is set by the positive ε₁, and just beyond it ε is 2.5 + 3.1i perpendicular to the ab plane. Its upper end is set by the negative ε₁, and just beyond it ε is −5.9 + 6.0i at 3° from a."]}, "run_times": {"this_property": ["r²SCAN single point with independent-particle optics (8 atoms, 336 k-points, 168-point k-mesh for the optics, 115 bands, k·p interpolation between the k-points): 96 s on 4 vCPUs (Intel Xeon)."]}}